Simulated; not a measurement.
{"formula": "Pt6Cu5", "space_group": "P1", "property": "orbital make-up of the electronic states", "method": {"name": "r²SCAN, with Löwdin's projections of the states", "program": "our DFT code", "known_error": "In our tests on 61 crystals, our DFT code and VASP agreed within 0.05 eV on a centre and 1 point on a share nine times in ten, but another choice of orbitals often changes a share by 10 to 60% of itself, and typically moves a centre by 0.1 eV, or by 0.3 for an early metal's d and 0.7 for a metal's p."}, "notes": ["Our DFT code projects the states on free atoms' orbitals, made orthogonal by Löwdin's method, and our own script averages over energy, so counts and shares are approximate.", "A shell's centre is the mean energy of the middle 80% of its filled states, over all its element's atoms, and its marks are the means around their 10% and 90% points. Its count includes its share of the bonds, so a formally empty shell has one too.", "Energies are from the Fermi level, and states are counted down to −12 eV. A shell may have gaps between its marks, so its centre is a mean and needn't be a level. Weight in a distant band can pull a mark far out, and the centre too.", "Densities of states are of both spins, and are converged to about 5%, except beside narrow peaks and in dips. Those at the Fermi level are averaged over about 0.1 eV, so beside a steep edge they take in its tail.", "The rest of the states lies in shells that aren't named, such as most elements' outer s, or in no orbital, as between the atoms. Most metals' empty p shells aren't projected on, so their neighbours' counts and shares take in part of that weight.", "These states are calculated without spin–orbit coupling, which would split Pt 5d."], "structure": {"cell": {"a": 4.68, "b": 5.99, "c": 6.001, "alpha": 107.31, "beta": 104.99, "gamma": 97.41}, "sites": [["Pt", "1a", 0, 0, 0], ["Pt", "1a", 0.0843, 0.7954, 0.3612], ["Pt", "1a", 0.1761, 0.6105, 0.7334], ["Pt", "1a", 0.3632, 0.2575, 0.4631], ["Pt", "1a", 0.5455, 0.8969, 0.1826], ["Pt", "1a", 0.6341, 0.7097, 0.55], ["Cu", "1a", 0.2731, 0.436, 0.0898], ["Cu", "1a", 0.4564, 0.0853, 0.826], ["Cu", "1a", 0.7248, 0.5207, 0.9138], ["Cu", "1a", 0.8108, 0.3481, 0.2701], ["Cu", "1a", 0.9049, 0.1694, 0.6433]], "relaxed_in": "r²SCAN", "starting_structure": "a calculated one from the Alexandria database"}, "values": {"filled_shells": {"Pt 5d": {"electrons_per_atom": 9.0, "centre_eV": -3.35, "lower_mark_eV": -5.9, "upper_mark_eV": -0.7}, "Cu 3d": {"electrons_per_atom": 9.8, "centre_eV": -2.39, "lower_mark_eV": -4.1, "upper_mark_eV": -1.1}}, "states_at_the_fermi_level_per_eV_per_atom": 0.64, "mean_states_per_eV_per_atom_in_ranges_from_the_fermi_level": {"−1.5 to 0 eV": 1.41, "−0.3 to 0 eV": 0.84, "0 to 0.3 eV": 0.5, "0 to 1.5 eV": 0.35}, "shares_at_the_fermi_level_percent": {"Pt 5d": 72, "Cu 3d": 15, "the rest": 13}, "states_at_the_fermi_level_per_eV_per_atom_of_its_element": {"Pt 5d": 0.85, "Cu 3d": 0.21}}, "ground_state": {"method": "r²SCAN", "program": "our DFT code", "energy_above_hull_meV_per_atom": 46, "magnetic_order": "none"}, "notes_on_the_results": {"notes": ["Within 1.5 eV of the Fermi level the density of states, per eV and atom and averaged over about 0.1 eV, is highest (1.90) at the lower end of that range. Within 1.5 eV of the Fermi level it is lowest (0.29) at +1.15 eV."]}, "run_times": {"this_property": ["Our DFT code, r²SCAN single point with density of states (11 atoms, 392 k-points, 2,160-point k-mesh for the density of states): 4.1 min on 16 vCPUs (AMD EPYC)."]}}